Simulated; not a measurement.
{"formula": "Ti4SbN2S", "space_group": "P-6m2", "property": "plasma frequency and Fermi velocity", "method": {"name": "r²SCAN", "program": "The DFT code and BoltzTraP2 26.3.1", "known_error": "In our tests on 28 metals, its plasma frequencies missed the measured ones by 13% in the median and were mostly too high, most of all in the magnets Fe and FeSn, at 1.7 and 2.6 times the measured."}, "notes": ["BoltzTraP2 interpolated the bands from 176 irreducible k-points. The sums over the Fermi surface are at 300 K, without spin–orbit coupling. The plasma frequency is Drude's, unscreened. All electrons are taken to have one mean free path λ, which isn't calculated. Correlations that make electrons heavier are left out."], "values": {"plasma_frequency_eV": 3.83, "rms_fermi_velocity_1e5_m_per_s": 3.92, "resistivity_times_mean_free_path_1e-16_ohm_m2": 14.3, "lowest_plasma_frequency_eV": 3.39, "highest_plasma_frequency_eV": 4.03, "resistivity_times_mean_free_path_along_best_axis_1e-16_ohm_m2": 12.7, "resistivity_times_mean_free_path_along_worst_axis_1e-16_ohm_m2": 19.2}, "structure": {"cell": {"a": 3.226, "c": 11.811}, "sites": [["Ti", "2g", 0, 0, 0.3557], ["Ti", "2h", "1/3", "2/3", 0.1827], ["Sb", "1a", 0, 0, 0], ["N", "2i", "2/3", "1/3", 0.2683], ["S", "1d", "1/3", "2/3", 0.5]], "relaxed_in": "r²SCAN", "starting_structure": "a calculated one from the Open Quantum Materials Database"}, "ground_state": {"method": "r²SCAN", "program": "dft", "energy_above_hull_meV_per_atom": 69, "magnetic_order": "none"}, "notes_on_the_results": {"notes": ["The plasma frequency is 4.03 eV in the ab plane and 3.39 along c, with a root mean square of 3.83. On their own k-mesh, these sums have 0.49 states per eV and atom at the Fermi level.", "The resistivity times λ is 12.7 × 10⁻¹⁶ Ω m² in the ab plane and 19.2 along c, with a harmonic mean of 14.3."]}, "run_times": {"this_property": ["r²SCAN single point with band energies, 2 runs (8 atoms, 576 k-points): 13 s (bands at 72 k-points) and 21 s (bands at 176 k-points) on 4 vCPUs.", "r²SCAN single point with band energies (8 atoms, 576 k-points, bands at 320 k-points): 12 s on 16 vCPUs (AMD EPYC).", "BoltzTraP2, band interpolation and Boltzmann transport, 2 runs (8 atoms): 5 s (5 bands, 72 irreducible k-points) and 5 s (6 bands, 176 irreducible k-points) on 4 vCPUs (AMD EPYC).", "Together these used 6.1 vCPU-minutes."]}}